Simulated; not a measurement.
{"formula": "Na3MnCl6", "space_group": "P2_1/c", "property": "electric field gradients and quadrupole couplings", "method": {"name": "r²SCAN+U (U = 1.7 eV on Mn)", "program": "dft", "known_error": "In our tests on 74 crystals, none a known magnet or with a U, 83 quadrupole couplings lay typically 10% from the measured ones, but small ones can be far off, and in four salts with nearly degenerate d orbitals Fe's Mössbauer splittings were mostly 1.6 to 3 times too large."}, "notes": ["The gradients are for atoms at rest. Vzz is the tensor's principal value of largest size. A coupling is the size of eQVzz/h, for the isotope's tabulated quadrupole moment Q (Stone, IAEA, INDC(NDS)-0833, 2021). A site's number counts its element's sites in the structure's order.", "The gradients are those of the magnetic state, whose order, uneven filling of the orbitals or slight distortion can give a site a gradient or an asymmetry that the structure's symmetry forbids. Where it makes a site's atoms differ, the largest is given. An NQR line leaves out the hyperfine field of that order, which would split it.", "The remaining notes are on the crystal's structure and ground state.", "In our tests on five chlorides and bromides, the gap in r²SCAN with a U was up to 1.5 eV too narrow.", "r²SCAN+U can choose the wrong magnetic order, or give one to a crystal that really has none."], "caution": "Some of these results are doubtful; see the notes after them.", "structure": {"cell": {"a": 6.559, "b": 7.207, "c": 11.36, "beta": 121.95}, "sites": [["Na", "2a", 0, 0, 0], ["Na", "4e", 0.1956, 0.0878, 0.7382], ["Mn", "2d", 0.5, 0, 0.5], ["Cl", "4e", 0.1625, 0.1679, 0.4529], ["Cl", "4e", 0.2406, 0.7002, 0.4144], ["Cl", "4e", 0.4147, 0.0587, 0.2765]], "relaxed_in": "r²SCAN+U (U = 1.7 eV on Mn)", "starting_structure": "a calculated one from the Alexandria database"}, "values": {"sites": {"Na1": {"Vzz_1e21_V_per_m2": -1.12, "asymmetry": 0.37, "isotope": "23Na", "quadrupole_coupling_size_MHz": 2.83, "highest_NQR_line_MHz": 1.45}, "Na2": {"Vzz_1e21_V_per_m2": -0.48, "asymmetry": 0.94, "isotope": "23Na", "quadrupole_coupling_size_MHz": 1.21, "highest_NQR_line_MHz": 0.686}, "Mn": {"Vzz_1e21_V_per_m2": -4.12, "asymmetry": 0.11, "isotope": "55Mn", "quadrupole_coupling_size_MHz": 32.8, "highest_NQR_line_MHz": 9.83}, "Cl1": {"Vzz_1e21_V_per_m2": 14.9, "asymmetry": 0.08, "Vzz_axis": "towards a neighbouring Mn", "isotope": "35Cl", "quadrupole_coupling_size_MHz": 29.3, "highest_NQR_line_MHz": 14.7}, "Cl2": {"Vzz_1e21_V_per_m2": 6.08, "asymmetry": 0.24, "Vzz_axis": "towards a neighbouring Mn", "isotope": "35Cl", "quadrupole_coupling_size_MHz": 12.0, "highest_NQR_line_MHz": 6.06}, "Cl3": {"Vzz_1e21_V_per_m2": 15.3, "asymmetry": 0.11, "Vzz_axis": "towards a neighbouring Mn", "isotope": "35Cl", "quadrupole_coupling_size_MHz": 30.2, "highest_NQR_line_MHz": 15.1}}}, "ground_state": {"method": "r²SCAN+U", "program": "dft", "energy_above_hull_meV_per_atom": 18, "magnetic_order": "ferromagnetic", "kind_of_order_is_decided_in_this_method": false}, "notes_on_the_results": {"notes": ["By Löwdin's projections, Cl1's p orbital along the axis of Vzz holds 1.70 electrons, and the two across it 1.94 each on average; Cl2's p orbital along the axis of Vzz holds 1.86 electrons, and the two across it 1.94 each on average; Cl3's p orbital along the axis of Vzz holds 1.69 electrons, and the two across it 1.94 each on average. These counts move charge from anions to cations, so they compare only between sites with like neighbours, and to about 0.03 electron. In our tests such counts followed large changes of a gradient, but not always those of about 10%.", "Where the asymmetry is near 1, Vzz's sign and axis say little.", "The remaining notes are on the crystal's structure and ground state.", "Another structure of this formula, one built by analogy in space group C2/c, lies 6 meV per atom below the crystal.", "The magnetic order is undecided, since the lowest states are too close to rank with confidence.", "The electrons with a U may settle in several states, and this is the lowest that a search found in this cell."]}, "run_times": {"this_property": ["r²SCAN+U single point with electric field gradients (20 atoms, 96 k-points, spin-polarised): 55 s on 16 vCPUs (Intel Xeon).", "r²SCAN+U single point (20 atoms, 96 k-points, spin-polarised): 24 s on 16 vCPUs (AMD EPYC).", "Together these used 21 vCPU-minutes."]}}